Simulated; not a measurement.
{"formula": "CsRbCo2Cl8", "space_group": "P-1", "property": "band gap", "method": {"name": "HSE06, without phonons or spin–orbit coupling", "program": "dft", "known_error": "In our tests on 44 magnetic insulators of 3d metals, HSE06 missed the measured gap, mostly an edge of absorption, by 0.7 eV on average, and was usually too wide."}, "notes": ["Whether the gap is direct is judged in the zone of the magnetic cell, which is twice as large as the crystal's primitive cell and folds its bands.", "Excitations within a partly filled d shell can absorb light far below this gap.", "The remaining notes are on the crystal's structure and ground state.", "r²SCAN+U+rVV10 can choose the wrong magnetic order, or give one to a crystal that really has none.", "With a U, an order of the d orbitals can distort a crystal far more than it really does."], "structure": {"cell": {"a": 6.659, "b": 6.789, "c": 9.987, "alpha": 71.22, "beta": 70.89, "gamma": 61.11}, "sites": [["Cs", "1a", 0, 0, 0], ["Rb", "1h", 0.5, 0.5, 0.5], ["Co", "2i", 0.2651, 0.2552, 0.2257], ["Cl", "2i", 0.0163, 0.439, 0.6962], ["Cl", "2i", 0.1656, 0.9694, 0.3101], ["Cl", "2i", 0.3326, 0.34, 0.9908], ["Cl", "2i", 0.427, 0.8544, 0.6892]], "relaxed_in": "r²SCAN+U+rVV10 (U = 2.3 eV on Co)", "starting_structure": "a calculated one from the Alexandria database"}, "values": {"band_gap_eV": 2.58, "gap_type": "direct", "least_direct_gap_eV": 2.58, "sizes_of_the_largest_moments_within_atomic_spheres_μB": {"Co": 2.93, "Cl": 0.17}}, "ground_state": {"method": "r²SCAN+U+rVV10", "program": "dft", "energy_above_hull_meV_per_atom": 82, "band_gap_eV": 1.52, "magnetic_order": "antiferromagnetic"}, "notes_on_the_results": {"notes": ["The remaining notes are on the crystal's structure and ground state.", "The crystal's relaxation began in space group R-3 with 12 atoms in the primitive cell, and didn't keep that symmetry."]}, "run_times": {"this_property": ["HSE06 single point with band energies (24 atoms, 12 k-points, bands at 6 k-points, spin-polarised): 87 s on 32 vCPUs (Intel Xeon)."]}}